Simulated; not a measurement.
{"formula": "Hg3ZrTe2Br6", "space_group": "C2/m", "property": "orbital make-up of the electronic states", "method": {"name": "r²SCAN+rVV10, with Löwdin's projections of the states", "program": "our DFT code", "known_error": "In our tests on 61 crystals, our DFT code and VASP agreed within 0.05 eV on a centre and 1 point on a share nine times in ten, but another choice of orbitals often changes a share by 10 to 60% of itself, and typically moves a centre by 0.1 eV, or by 0.3 for an early metal's d and 0.7 for a metal's p."}, "notes": ["Our DFT code projects the states on free atoms' orbitals, made orthogonal by Löwdin's method, and our own script averages over energy, so counts and shares are approximate.", "A shell's centre is the mean energy of the middle 80% of its filled states, over all its element's atoms, and its marks are the means around their 10% and 90% points. Its count includes its share of the bonds, so a formally empty shell has one too.", "Energies are from the valence-band top, and states are counted down to −17 eV. A shell may have gaps between its marks, so its centre is a mean and needn't be a level. Weight in a distant band can pull a mark far out, and the centre too.", "The shares of the highest filled and the lowest empty state are means over any states that are degenerate with them. Those within 0.3 eV can differ, since a flatter band nearby can outweigh that state.", "The rest of the states lies in shells that aren't named, such as most elements' outer s, or in no orbital, as between the atoms. At the lowest empty state it is so large that the named shells are a poor description. Most metals' empty p shells aren't projected on, so their neighbours' counts and shares take in part of that weight.", "These states are calculated without spin–orbit coupling, which would split Br 4p, Hg 5d and Te 5p.", "The remaining notes are on the crystal's structure and ground state.", "The gap of a halide in r²SCAN+rVV10 is typically 25 to 35% too narrow, by our tests."], "structure": {"cell": {"a": 16.645, "b": 7.826, "c": 6.74, "beta": 117.19}, "sites": [["Hg", "2a", 0, 0, 0], ["Hg", "4e", 0.25, 0.25, 0], ["Zr", "2d", 0, 0.5, 0.5], ["Te", "4i", 0.1836, 0, 0.1627], ["Br", "4i", 0.4073, 0, 0.0608], ["Br", "8j", 0.1035, 0.2576, 0.4716]], "relaxed_in": "r²SCAN+rVV10", "starting_structure": "a calculated one from the Alexandria database"}, "values": {"filled_shells": {"Hg 5d": {"electrons_per_atom": 9.9, "centre_eV": -5.88, "lower_mark_eV": -6.5, "upper_mark_eV": -5.4}, "Zr 4d": {"electrons_per_atom": 2.5, "centre_eV": null, "lower_mark_eV": null, "upper_mark_eV": -1.1}, "Te 5s": {"electrons_per_atom": 1.9, "centre_eV": -10.46, "lower_mark_eV": -11.1, "upper_mark_eV": -5.7}, "Te 5p": {"electrons_per_atom": 4.4, "centre_eV": -1.68, "lower_mark_eV": null, "upper_mark_eV": -0.2}, "Br 4p": {"electrons_per_atom": 5.5, "centre_eV": -1.78, "lower_mark_eV": -3.3, "upper_mark_eV": -0.5}}, "shares_within_0.3_eV_of_the_valence_band_top_percent": {"Br 4p": 50, "Te 5p": 42, "Hg 5d": 2, "Zr 4d": 1, "Te 5s": 1, "the rest": 5}, "shares_within_0.3_eV_of_the_conduction_band_bottom_percent": {"Te 5p": 38, "Zr 4d": 16, "Te 5s": 4, "Br 4p": 4, "Hg 5d": 2, "the rest": 36}, "shares_of_the_highest_filled_state_percent": {"Br 4p": 60, "Te 5p": 29, "Hg 5d": 3, "Te 5s": 1, "the rest": 7}, "shares_of_the_lowest_empty_state_percent": {"Te 5p": 48, "Te 5s": 6, "Hg 5d": 4, "Br 4p": 1, "Zr 4d": 1, "the rest": 40}}, "ground_state": {"method": "r²SCAN+rVV10", "program": "our DFT code", "energy_above_hull_meV_per_atom": 34, "magnetic_order": "none"}, "notes_on_the_results": {"notes": ["Part of Zr 4d lies far down, among the s bands, which pull its lower mark down to −10.2 eV, and can pull its centre too, which comes out at −2.96 eV, so neither is given as a value.", "Part of Te 5p lies far down, among the s bands, which pull its lower mark down to −5.2 eV, so that isn't given as a value."]}, "run_times": {"this_property": ["Our DFT code, r²SCAN+rVV10 single point with density of states (12 atoms, 4×4×4 k-mesh, 576-point k-mesh for the density of states): 78 s on 16 vCPUs (Intel Xeon)."]}}